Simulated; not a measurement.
{"formula": "SrCrTi(PO4)3", "space_group": "R3c", "property": "magnetic ground state among collinear orders", "method": {"name": "r²SCAN+U (U = 1 eV on Cr and 1.4 eV on Ti)", "program": "dft", "known_error": "On oxides and halides with a U in our tests, it told rightly whether a magnet has a net moment or is an antiferromagnet in 158 of 184, missed measured ordered moments by 0.3 μB on average, and gave an order to 10 of 11 that really have none. Its competing phases and elements may have used any of our builds. Put on one zero, their energies agreed within 0.13 meV per atom in nine of ten, but about one magnetic run in fifty ended in another state."}, "notes": ["The moments are spins alone, and a site's is that within a sphere whose radius is about 0.4 of its atom's shortest bond.", "In our tests on oxides, the gap in r²SCAN with a U missed measured ones by 0.5 eV on average, and was about as often too wide as too narrow."], "caution": "Some of these results are doubtful; see the notes after them.", "structure": {"cell": {"a": 8.474, "c": 22.562}, "sites": [["Sr", "6a", 0, 0, 0.0002], ["Cr", "6a", 0, 0, 0.1467], ["Ti", "6a", 0, 0, 0.3496], ["P", "18b", 0.0012, 0.2869, 0.2477], ["O", "18b", 0.0343, 0.1936, 0.9076], ["O", "18b", 0.0394, 0.2102, 0.1925], ["O", "18b", 0.1632, 0.464, 0.9707], ["O", "18b", 0.164, 0.4778, 0.2561]], "relaxed_in": "r²SCAN+U (U = 1 eV on Cr and 1.4 eV on Ti)", "starting_structure": "a guess, made by putting other elements into a known structure and scaling its cell"}, "values": {"magnetic_order": "antiferromagnetic", "kind_of_order_is_decided_in_this_method": true, "net_moment_μB_per_formula_unit": 0.0, "site_moments_μB": {"Cr": [2.4, -2.4]}, "list_of_orders": [{"order": "the ground state's order (spins opposed in all of the Cr–Cr pairs at 6.17 Å)", "energy_meV_per_magnetic_atom": -2.1}, {"order": "spins opposed in 2/3 of the Cr–Cr pairs at 6.17 Å", "energy_meV_per_magnetic_atom": -1.4}, {"order": "spins opposed in half of the Cr–Cr pairs at 6.17 Å", "energy_meV_per_magnetic_atom": -1.0}, {"order": "spins opposed in 1/3 of the Cr–Cr pairs at 6.17 Å", "energy_meV_per_magnetic_atom": -0.7}, {"order": "parallel spins", "energy_meV_per_magnetic_atom": 0}]}, "ground_state": {"method": "r²SCAN+U", "program": "dft", "energy_above_hull_meV_per_atom": 2}, "notes_on_the_results": {"notes": ["By their coarse meshes of k-points, the list's energies can be several meV off.", "Spins are opposed in all of the Cr–Cr pairs at 6.17 Å and in none at 8.47 Å. The spins form alternating (001) layers, 3.8 Å apart. With its spins parallel, the net moment is 3.00 μB per formula unit, which counts the spin outside the spheres too.", "This is the lowest state found from six collinear starts. The list's distances and energies, per Cr, are from rougher runs with fewer k-points, on the structure relaxed from parallel spins. With the full k-points, and relaxed only where that promised a gain, this state lies 2.1 meV per Cr below parallel spins. Relaxing this order promised next to no gain, so its structure is the one to which the parallel start relaxed. The list leaves out the state without moments, which lies at +3398."]}}